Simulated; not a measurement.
{"formula": "CsPrS2", "space_group": "R-3m", "property": "band gap", "method": {"name": "HSE06, without phonons or spin–orbit coupling", "program": "our DFT code", "known_error": "In our tests on six semiconductors with 4f electrons in the core, HSE06's gap was narrower than the measured one, mostly an edge of absorption, by 0.35 eV on average and by up to 0.6."}, "notes": ["Real 4f levels can lie within the gap, and absorb light below it.", "Coordinates of k are in the reciprocal axes of the conventional cell.", "The remaining notes are on the crystal's structure and ground state.", "Pr is calculated as trivalent, with its 4f electrons held in the core, so their moment and levels are left out. Its PAW file is pslibrary's, regenerated with an added f projector that was set by agreement with VASP."], "structure": {"cell": {"a": 4.242, "c": 24.194}, "sites": [["Cs", "3a", 0, 0, 0], ["Pr", "3b", 0, 0, 0.5], ["S", "6c", 0, 0, 0.23]], "relaxed_in": "r²SCAN+rVV10", "starting_structure": "a calculated one from the Materials Project"}, "values": {"band_gap_eV": 3.01, "gap_type": "indirect", "valence_top_at": "Γ", "conduction_bottom_at": "zone-boundary point k = (0, 0.5, 1)", "least_direct_gap_eV": 3.39, "least_direct_gap_at": "zone-boundary point k = (0, 0.5, 1)"}, "ground_state": {"method": "r²SCAN+rVV10", "program": "our DFT code", "energy_above_hull_meV_per_atom": 0, "band_gap_eV": 2.41, "magnetic_order_without_4f_moments": "none"}, "run_times": {"this_property": ["Our DFT code, HSE06 single point with band energies (4 atoms, 81 k-points, bands at 2 k-points): 24 s on 16 vCPUs (AMD EPYC)."]}}